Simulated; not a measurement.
{"formula": "SnO2", "space_group": "P4_2/mnm", "property": "the electronic and static permittivities, Born charges and optical vibrations at Γ", "method": {"name": "the dielectric response, starting from the crystal as relaxed in B3LYP", "program": "our DFT code", "run_in": "B3LYP", "as_run": ["Our DFT code calculated the response to a field and the vibrations at Γ by perturbation theory in B3LYP, for the relaxed crystal."], "by_quantity": ["birefringence: B3LYP, of the electrons alone, at long wavelengths; in size", "refractive index: B3LYP, of the electrons alone, at long wavelengths"], "in_general": "Perturbation theory gives the electronic permittivity and, except in most magnets, the Born charges. Where it can't take the ground state's functional, another stands in. Harmonic vibrations give the ions' part. Against measurements, r²SCAN's electronic permittivity was typically 5% off (HSE06's 2%), at worst 31% high or 66% low, and the top frequency 3%. Across 120 crystals, r²SCAN's static permittivity was typically 4% off below 20, and 21% above. Our DFT code gives the electrons' response and force constants. A repeat uses VASP. Our own scripts take slopes where runs give only forces or Berry phases, impose symmetry and sum rules, find the modes, and apply Gonze and Lee's formulas."}, "notes": ["Our DFT code calculated the response to a field and the vibrations at Γ by perturbation theory in B3LYP, for the relaxed crystal."], "values": {"electronic_permittivity": 4.02, "static_permittivity": 11.4, "refractive_index": 2.004, "birefringence": 0.099, "lowest_optical_vibration_at_Γ_in_cm⁻¹": 136, "highest_vibration_at_Γ_without_the_longitudinal_shift_in_cm⁻¹": 748, "highest_vibration_at_Γ_with_the_longitudinal_shift_in_cm⁻¹": 748}, "structure": {"cell": {"a": 4.801, "c": 3.215}, "sites": [["Sn", "2a", 0, 0, 0], ["O", "4f", 0.3063, 0.3063, 0]], "relaxed_in": "B3LYP", "starting_structure": "a measured one from the Crystallography Open Database"}, "notes_on_the_results": {"notes": ["Electronic permittivity ε∞, with the ions held: 3.88 in the plane of a and b and 4.28 along c, with a mean of 4.02. Well below the gap and above the vibrations, the mean gives a refractive index of 2.004, and the birefringence is 0.099, with the higher index for a field along c.", "Born charges in e, as means over directions: Sn +4.33 (principal values +3.73, +4.59 and +4.67), O −2.16 (principal values −2.83, −2.29 and −1.38).", "Static permittivity, with the ions free and the cell held: 12.2 in the plane of a and b and 9.91 along c, with a mean of 11.4. Of the 7.42 that the ions add to the mean, 2.91 comes from the vibration at 248 cm⁻¹ (kinetic energy 68% O and 32% Sn), 1.88 from that at 444 cm⁻¹ (79% O and 21% Sn) and 1.44 from that at 276 cm⁻¹ (82% Sn and 18% O). The polar vibrations' mean frequency, weighted by what each adds and taken over inverse squares, is 306 cm⁻¹.", "Optical vibrations at Γ, without the longitudinal shift, in cm⁻¹: 136, 151, 248* (×2), 276* (×2), 382, 444*, 451 (×2), 548, 573* (×2), 602, 748. Those marked * are infrared-active. The lowest one's kinetic energy is 100% O, and the highest one's 100% O. With the field that a long polar wave brings, the polar vibrations reach 726 cm⁻¹ at most, so the highest frequency is still the 748 of one that isn't polar."]}, "run_times": {"this_calculation": ["Our DFT code, B3LYP DFPT Γ-point phonons with their ground state (6 atoms, 250 k-points): 3.0 min on 16 vCPUs (Intel Xeon).", "Our DFT code, B3LYP single point (6 atoms, 54 k-points): 5 s on 16 vCPUs (Intel Xeon).", "Our DFT code, B3LYP DFPT permittivity and Born charges with their ground state, 2 runs (6 atoms): 26 s (54 k-points) and 95 s (250 k-points) on 16 vCPUs (Intel Xeon).", "Together these used 82 vCPU-minutes."]}}